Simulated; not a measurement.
{"formula": "AgPuF5", "space_group": "C2/c", "property": "magnetic ordering temperature, exchange couplings and magnons", "method": {"name": "r²SCAN+U (U = 1 eV on Pu) fit to collinear orders' energies, with a classical Monte Carlo", "program": "The DFT code and UppASD 6.0.2", "known_error": "Our tests had too few crystals with such spins to give its error."}, "notes": ["These values belong to the calculated collinear order, which may well not be the real one, and another order would have others.", "The couplings are from the energies of collinear orders, with the relaxed crystal held. 16 runs were made, in cells of up to 28 atoms. The k-meshes have 24 to 50 points.", "The Curie–Weiss temperature is much rougher than an ordering temperature, and can have the wrong sign where couplings compete.", "With the same couplings, quantum spins S would have mean-field and Curie–Weiss temperatures (S + 1)/S times as large as these classical ones.", "With a U the couplings and magnons may still be too strong. Classical spins order too low, which can hide that in the temperature.", "The remaining notes are on the crystal's structure and ground state.", "r²SCAN+U can choose the wrong magnetic order, or give one to a crystal that really has none."], "caution": "The crystal's structure or ground state is in some doubt; see the notes after the results.", "values": {"curie_temperature_K": null}, "structure": {"cell": {"a": 6.502, "b": 7.272, "c": 8.525, "beta": 93.46}, "sites": [["Ag", "4e", 0, 0.4923, 0.25], ["Pu", "4a", 0, 0, 0], ["F", "4e", 0, 0.8871, 0.25], ["F", "8f", -0.146, 0.2132, 0.3648], ["F", "8f", 0.1917, 0.5904, 1.044]], "relaxed_in": "r²SCAN+U (U = 1 eV on Pu)", "starting_structure": "a calculated one from the Alexandria database"}, "ground_state": {"method": "r²SCAN+U", "program": "dft", "energy_above_hull_meV_per_atom": 104, "magnetic_order": "ferromagnetic", "kind_of_order_is_decided_in_this_method": false}, "notes_on_the_results": {"notes": ["Because of the f moments of Pu, none of the figures below is given as a value.", "They are fitted to E = −Σ J e·e over pairs of unit vectors, so a positive J favours parallel spins. There are 7 couplings, out to 8.5 Å, which take in those of longer bonds. The fit has no separate term for 4 bonds within that reach, the shortest at 6.61 Å, so their couplings are either missing or taken in by others. The fit misses the energies by 0.00 meV per spin, where those energies span 2.3 meV per spin. The spins are Pu 4.0 μB, by the orders' net moments. Spin–orbit coupling is left out, and the functional describes the f moments of Pu badly, so what follows may be far from the truth.", "The chief couplings in meV, each with the first atom's number of such neighbours: Pu–Pu +0.90 (2 at 4.26 Å), +0.13 (2 at 4.88 Å), +0.10 (2 at 4.88 Å), 0.00 (4 at 6.35 Å), +0.01 (2 at 6.50 Å), +0.01 (2 at 7.56 Å), +0.01 (2 at 8.53 Å).", "All of one atom's couplings add up to: Pu +2.30 meV.", "In the model this order is stable against every small turn, so no spiral, canting or other order lies lower.", "In a classical Monte Carlo (UppASD) it orders at 4.9 K, against 8.9 K in mean field. The Curie–Weiss temperature is +8.9 K for these classical spins.", "Magnons, by UppASD's linear spin-wave theory without anisotropy: their band is 2.3 meV wide, and the stiffness D of ħω = Dq² is 2.8 meV Å², the geometric mean of three principal values that run from 1.5 to 8.4. That is an exchange stiffness A of 0.04 pJ/m.", "The remaining notes are on the crystal's structure and ground state.", "The crystal's relaxation moved far from the starting structure.", "The ground state's moments on plutonium are the spins alone, without the orbital moments that spin–orbit coupling brings. The real moments on plutonium, and their order, may be quite different, or they may vanish.", "The magnetic order is undecided, since the lowest states are too close to rank with confidence."]}, "run_times": {"this_property": ["r²SCAN+U single point, 2 runs (14 atoms, 50 k-points, spin-polarised): 95 to 96 s each on 4 vCPUs (Intel Xeon).", "r²SCAN+U single point, 14 runs (28 atoms, spin-polarised): from 12 s to 1.9 min (both of those: 24 k-points) on 16 vCPUs, summing to 12 min.", "UppASD, classical Heisenberg Monte Carlo temperature scan with the model's ground state and spin waves (2 spins and 16 couplings per cell, supercells of some thousands of spins): 24 s on 16 vCPUs (AMD EPYC).", "Together these used 3.4 vCPU-hours."]}}